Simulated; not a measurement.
{"formula": "Mg4Se3S", "space_group": "Pmn2_1", "property": "point defect", "of": {"defect": "Se vacancy", "site": ["Se", "2a", 0, 0.163, 0.6161]}, "method": {"name": "DD-RSH-CAM supercell at one k-point, with the atoms held where r²SCAN+rVV10 left them after a search in PBEsol, and corrected for its size", "program": "VASP 6.6.1, with our DFT code for the band gap and the permittivities, and pydefect 0.10.1 for the correction", "known_error": "Seven anion vacancies' levels were 0.2 eV from measured ones on average."}, "notes": ["Charges from +2 to −4 were calculated, in a supercell of 48 atoms whose images lie 9.8 Å apart. There, at one mean-value k-point, away from Γ, VASP relaxed 21 defect structures with PBEsol, and then, with r²SCAN+rVV10, the best at each charge that the defect held. A relaxation stops, often at its first step in the second functional, once it is predicted to gain under 4 meV more in the first or 8 meV in the second, and that gain is counted. One that runs out of steps may have up to 50 meV left. The size correction (after Kumagai and Oba) uses a static permittivity of 6.4 to 7.0 by axis. Of two sites it is on the one that is lowest at a charge of +2, by 0.04 eV in PBEsol. Its other charges were started only there, and on another site its levels may differ.", "Only the nearest neighbours are listed, so longer bonds may be left out.", "The remaining notes are on the crystal's structure and ground state.", "The gap in r²SCAN+rVV10 is typically 20 to 30% too narrow, by our tests."], "caution": "The crystal's structure or ground state is in some doubt; see the notes after the results.", "values": {"host_band_gap_eV": 4.81, "stable_charges": [2, 0, -1], "further_charges_may_be_stable": true, "transition_levels": [{"charges": "+2/0", "above_valence_band_eV": 2.93, "below_conduction_band_eV": 1.88}, {"charges": "0/-1", "above_valence_band_eV": 4.57, "below_conduction_band_eV": 0.25}]}, "structure": {"cell": {"a": 8.323, "b": 7.207, "c": 6.699}, "sites": [["Mg", "2a", 0, 0.1541, 0], ["Mg", "2a", 0, 0.8302, 0.4823], ["Mg", "4b", 0.2429, 0.6712, 0.0006], ["Se", "2a", 0, 0.163, 0.6161], ["Se", "4b", 0.2492, 0.3322, 0.1167], ["S", "2a", 0, 0.8316, 0.1162]], "relaxed_in": "r²SCAN+rVV10", "starting_structure": "a calculated one from the Alexandria database"}, "ground_state": {"method": "r²SCAN+rVV10", "program": "our DFT code", "energy_above_hull_meV_per_atom": 29, "magnetic_order": "none"}, "notes_on_the_results": {"notes": ["VASP then ran DD-RSH-CAM on six of the defect's structures and on the perfect cell, with the atoms held. Those are the states that were stable in r²SCAN or might become so, and the hybrid hasn't tested any other charge. The valence-band top is the perfect cell's highest level, moved by r²SCAN's step from its k-point to the true top, and the gap of 4.8 eV is DD-RSH-CAM's by our DFT code. DD-RSH-CAM's share of exact exchange falls from 100% at short range to 24% at long range, which is the inverse of the crystal's electronic permittivity, and is half way between at 0.4 Å.", "As the Fermi level rises through the gap, the defect's charge goes from +2 to 0, then −1. (+2/0) lies 2.93 eV above the valence-band top and 1.88 eV below the conduction-band bottom. It takes more than one electron at once, but there the charge +1 lies 0.09 eV higher, so near that a negative U isn't shown. (0/−1) lies 4.57 eV above the valence-band top and 0.25 eV below the conduction-band bottom.", "Counting from the valence-band top, the study from r²SCAN+rVV10's energies, in HSE06's gap of 3.9 eV, has (+2/0) at 2.15 eV. That puts (+2/0) 1.71 eV below HSE06's conduction-band bottom.", "At a charge of +2, one Mg atom nearby moves 1.1 Å away from the site, and then has 1 S at 2.41 Å and 3 Se at 2.50 to 2.86 Å, while 3 other Mg atoms move 0.6 to 0.7 Å away from the site. At a charge of 0, its 4 nearest Mg (at first 2.57 Å away) move about 0.3 Å inwards. At a charge of −1, with one unpaired electron and 54% of the atoms' spin on four Mg, its 4 nearest Mg (at first 2.57 Å away) move about 0.4 Å inwards.", "The remaining notes are on the crystal's structure and ground state.", "Learned potentials relaxed some other structures of this formula and put them higher, and DFT didn't calculate them, so one may still be lower."]}, "run_times": {"this_property": ["Our DFT code, r²SCAN DFPT permittivity and Born charges with their ground state (16 atoms, 24 k-points, further k-points of its own for the field's response): 23 s on 16 vCPUs (AMD EPYC).", "Our DFT code, RPA@r²SCAN dielectric matrix at one q-point with its ground state (16 atoms, 2 k-points, 1,676 empty bands, 150 eV screening cutoff): 72 s on 16 vCPUs (AMD EPYC).", "Our DFT code, DD-RSH-CAM single point (16 atoms, 3×3×3 k-mesh): 68 s on 16 vCPUs (AMD EPYC).", "Our DFT code, r²SCAN single point, 2 runs (16 atoms): 16 s (24 k-points) and 39 s (96 k-points) on 4 vCPUs (AMD EPYC).", "Our DFT code, r²SCAN single point with band energies (16 atoms, 24 k-points, bands at 72 k-points): 21 s on 16 vCPUs (AMD EPYC).", "Our DFT code, r²SCAN single point with band energies, 3 runs (16 atoms): from 16 s (24 k-points, bands at 5 k-points) to 25 s (54 k-points, bands at 4 k-points) on 4 vCPUs (AMD EPYC), summing to 60 s.", "Our DFT code, HSE06 single point (16 atoms, 3×3×3 k-mesh): 69 s on 16 vCPUs (AMD EPYC).", "Our DFT code, r²SCAN DFPT Γ-point phonons, permittivity and Born charges with their ground state (16 atoms, 24 k-points, further k-points of its own for the field's response): 83 s on 16 vCPUs (AMD EPYC).", "pydefect, finite-size charge corrections, 28 runs: 2 to 3 s each on 4 vCPUs, summing to 66 s.", "Its runs, timed or not, include those on the perfect crystal, and the semilocal search for the defect's structures."]}}